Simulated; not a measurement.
{"formula": "Ca5Pd2Au", "space_group": "I4/mcm", "property": "relaxed structure and formation energy", "method": {"name": "r²SCAN", "program": "dft", "known_error": "On alloys and other crystals with few anions or none in our tests, it missed measured formation enthalpies by 0.05 eV per atom and volumes by 1.5% on average. Its competing phases and elements may have used any of our builds. Put on one zero, their energies agreed within 0.13 meV per atom in nine of ten, but about one magnetic run in fifty ended in another state."}, "notes": ["A learned potential took the relaxation's first steps, and DFT finished it. No distortion of lower symmetry was looked for, except any that an order of spins or orbitals brings, so the crystal may be unstable against one.", "The values with spin–orbit coupling rest on a further run, with no atom moved. All the others leave it out.", "The hull is built from a list of measured and predicted phases of these elements, in the same method. Most of those were relaxed by a learned potential and then loosely by DFT, which in a few left the potential's cell as it was.", "In our tests the cohesive energies of 22 transition metals missed by 0.4 eV per atom on average, and a compound carries its elements' errors in proportion.", "The states at the Fermi level are averaged over about 0.1 eV.", "A label such as Ca1 counts that element's sites, in the structure's order.", "The formation energy is relative to fcc Ca, fcc Pd (ferromagnetic in r²SCAN, unlike the real metal; the moments lower that metal by about 10 meV per Pd atom) and fcc Au.", "Our list of phases has no other structure of this formula, so none was compared."], "values": {"formation_energy_eV_per_atom": -0.635, "energy_above_hull_meV_per_atom": 0, "cohesive_energy_eV_per_atom": 3.39, "band_gap_eV": 0.0, "states_at_fermi_level_per_eV_per_atom": 0.61, "unenhanced_sommerfeld_coefficient_mJ_per_K2_per_mol_of_atoms": 1.45, "density_g_per_cm3": 4.76, "volume_Å3_per_atom": 26.62, "magnetic_order": "none", "formation_energy_with_spin_orbit_eV_per_atom": -0.638, "band_gap_with_spin_orbit_eV": 0.0, "states_at_fermi_level_with_spin_orbit_per_eV_per_atom": 0.56, "dimensions_of_bonding": 3, "is_polar": false, "nearest_neighbours_Å": {"Pd–Pd": 2.73, "Ca–Pd": 3.0, "Ca–Au": 3.26}, "neighbours": {"Ca1": "4 Pd at 3.03 Å, 8 Ca at 3.50 Å and 2 Au at 3.62 Å", "Ca2": "3 Pd (1 at 3.00 and 2 at 3.07 Å), 2 Au at 3.26 Å and 4 Ca (2 at 3.50, 1 at 3.61 and 1 at 3.70 Å)", "Pd": "1 Pd at 2.73 Å and 8 Ca (2 at 3.00, 2 at 3.03 and 4 at 3.07 Å)", "Au": "10 Ca (8 at 3.26 and 2 at 3.62 Å)"}, "lowest_mixture_of_other_formulas": [{"formula": "Ca3Pd2", "space_group": "R-3", "share_of_atoms": 0.5, "formation_energy_eV_per_atom": -0.621, "structure_is_from": "the Materials Project"}, {"formula": "Ca5Au3", "space_group": "I4/mcm", "share_of_atoms": 0.333, "formation_energy_eV_per_atom": -0.71, "structure_is_from": "the Materials Project"}, {"formula": "Ca7Pd3", "space_group": "Pnma", "share_of_atoms": 0.167, "formation_energy_eV_per_atom": -0.503, "structure_is_by_analogy": true}], "energy_above_that_mixture_meV_per_atom": -4}, "structure": {"cell": {"a": 7.674, "c": 14.467}, "sites": [["Ca", "4c", 0, 0, 0], ["Ca", "16l", 0.1705, 0.6705, 0.1404], ["Pd", "8h", 0.3742, 0.8742, 0], ["Au", "4a", 0, 0, 0.25]], "relaxed_in": "r²SCAN", "before_relaxation": {"source": "a calculated one from the Alexandria database", "space_group": "I4/mcm", "cell": {"a": 7.743, "c": 14.428}, "sites": [["Ca", "4c", 0, 0, 0], ["Ca", "16l", 0.1691, 0.6691, 0.1401], ["Pd", "8h", 0.3725, 0.8725, 0], ["Au", "4a", 0, 0, 0.25]]}}, "notes_on_the_results": {"notes": ["The relaxed crystal is itself among the listed phases, one from Alexandria.", "No lower state came from starting with parallel spins."]}, "run_times": {"relaxation_and_ground_state": ["The learned potential PET-MAD, first guess at the structure, which DFT may not use (16 atoms): 13 s on 4 vCPUs (AMD EPYC).", "r²SCAN single point, 5 runs (16 atoms): from 7 s (75 k-points, light settings) to 36 s (3×3×3 k-mesh, spin-polarised) on 4 vCPUs (Intel Xeon), summing to 1.9 min.", "r²SCAN relaxation (16 atoms, 5×5×5 k-mesh, 5 steps): 16 s on 16 vCPUs (AMD EPYC).", "r²SCAN single point with band energies (16 atoms, 5×5×5 k-mesh, bands at 70 k-points): 31 s on 16 vCPUs (AMD EPYC).", "r²SCAN single point with density of states (16 atoms, 75 k-points, 600-point k-mesh for the density of states): 17 s on 16 vCPUs (AMD EPYC).", "r²SCAN+SOC single point with density of states (16 atoms, 75 k-points, 600-point k-mesh for the density of states): 63 s on 16 vCPUs (AMD EPYC).", "Together these used 42 vCPU-minutes."]}}